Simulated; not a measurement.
{"formula": "Na3Ag3HgCl8", "space_group": "R-3m", "property": "band gap", "method": {"name": "HSE06, without phonons or spin–orbit coupling, but for the values that name the coupling", "program": "dft", "known_error": "In our tests on 80 compounds of Cu or Ag, HSE06 missed the measured gap by 0.35 eV on average, and was usually too narrow."}, "notes": ["The change that spin–orbit coupling makes to the gap is from HSE06 made self-consistent with it."], "values": {"band_gap_eV": 3.42, "gap_type": "direct", "valence_top_at": "Γ", "conduction_bottom_at": "Γ", "least_direct_gap_eV": 3.42, "band_gap_with_spin_orbit_eV": 3.39, "least_direct_gap_with_spin_orbit_eV": 3.39}, "structure": {"cell": {"a": 7.943, "c": 19.138}, "sites": [["Na", "9d", 0.5, 0, 0.5], ["Ag", "9e", 0.5, 0, 0], ["Hg", "3b", 0, 0, 0.5], ["Cl", "6c", 0, 0, 0.2498], ["Cl", "18h", 0.1595, 0.8405, 0.5816]], "relaxed_in": "r²SCAN", "starting_structure": "a calculated one from the Alexandria database"}, "ground_state": {"method": "r²SCAN", "program": "dft", "energy_above_hull_meV_per_atom": 11, "band_gap_eV": 2.35, "band_gap_with_spin_orbit_eV": 2.31, "magnetic_order": "none"}, "notes_on_the_results": {"notes": ["The remaining notes are on the crystal's structure and ground state.", "The crystal's relaxation began in space group C2/m with 15 atoms in the primitive cell, and ended within 0.03 Å of the higher symmetry of space group R-3m."]}, "run_times": {"this_property": ["HSE06 single point with band energies (15 atoms, 3×3×3 k-mesh, bands at 3 k-points): 38 s on 16 vCPUs (Intel Xeon).", "HSE06 single point (15 atoms, 16 k-points): 7 s on 16 vCPUs (AMD EPYC).", "HSE06+SOC single point (15 atoms, 16 k-points): 31 s on 16 vCPUs (AMD EPYC).", "Together these used 20 vCPU-minutes."]}}